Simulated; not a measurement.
{"formula": "ZnSn2O2(PO4)2", "space_group": "Fdd2", "property": "effective masses", "method": {"name": "r²SCAN without spin–orbit coupling or phonons, as the bare bands' conductivity masses, averaged over each edge's carriers at 300 K", "program": "The DFT code and BoltzTraP2 26.3.1", "known_error": "We have no test on bands as narrow as its holes', whose masses depend strongly on the functional, and whose real carriers often hop as small polarons, while in our tests the electrons' masses of 12 semiconductors were 8% off HSE06's."}, "notes": ["A carrier's mass is the harmonic mean over directions.", "The distance to the next band is the least at one k-point, among the states within 0.1 eV of the edge.", "Coordinates of k are in the reciprocal axes of the conventional cell.", "The remaining notes are on the crystal's structure and ground state.", "The gap in r²SCAN is typically 20 to 30% too narrow, by our tests."], "values": {"electron_mass_mₑ": 0.43, "electron_masses_by_direction_mₑ": {"along a": 0.41, "along b": 0.44, "along c": 0.45}, "electron_density_of_states_mass_mₑ": 0.43, "effective_density_of_conduction_states_at_300_K_per_cm3": 7e+18, "conduction_bottom_at": "Γ", "distance_to_the_next_conduction_band_eV": 1.73, "hole_mass_mₑ": 13, "hole_masses_by_direction_mₑ": {"along c": 8.0, "along a": 13, "along b": 39}, "hole_density_of_states_mass_mₑ": 15, "effective_density_of_valence_states_at_300_K_per_cm3": 1.5e+21, "valence_top_at": "near k = (0.44, 0, 0)", "distance_to_the_next_valence_band_eV": 0.0}, "structure": {"cell": {"a": 12.172, "b": 17.035, "c": 7.22}, "sites": [["Zn", "8a", 0, 0, 0], ["Sn", "16b", 0.1098, 0.1112, 0.3555], ["P", "16b", 0.0029, 0.2901, 0.2173], ["O", "16b", 0.0024, 0.1561, 0.5476], ["O", "16b", 0.0143, 0.4218, 0.7034], ["O", "16b", 0.0259, 0.3399, 0.3888], ["O", "16b", 0.0989, 0.229, 0.1954], ["O", "16b", 0.1034, 0.2585, 0.7362]], "relaxed_in": "r²SCAN", "starting_structure": "a calculated one from the Alexandria database"}, "ground_state": {"method": "r²SCAN", "program": "dft", "energy_above_hull_meV_per_atom": 71, "magnetic_order": "none"}, "run_times": {"this_property": ["r²SCAN single point with band energies, 5 runs (30 atoms, 32 k-points): from 14 s (bands at 33 k-points) to 1.7 min (bands at 320 k-points) on 16 vCPUs (AMD EPYC), summing to 4.3 min.", "r²SCAN single point with band energies, 2 runs (30 atoms, 32 k-points): 22 s (bands at 1 k-point) and 25 s (bands at 4 k-points) on 4 vCPUs (AMD EPYC).", "BoltzTraP2, band interpolation and Boltzmann transport (30 atoms, 10 bands, 253 irreducible k-points): 15 s on 4 vCPUs (AMD EPYC).", "Together these used 74 vCPU-minutes."]}}